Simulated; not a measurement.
{"material": "amorphous SiO₂/largely crystalline HfO₂ with an oxide layer of 75% Ga and 25% Y", "family": "dipole layers between amorphous silica and largely crystalline hafnia", "design": {"dopant": "Ga", "codopant": "Y", "share": 25}, "added_cations_1e14_per_cm2": {"Ga": 5.44, "Y": 1.81}, "method": "Learned potentials made this structure. NEP89 quenched the two films, and PET-MAD relaxed them, and then, with every mass set to 25 u, melted the middle of the stack at 5000 K, held it at 3200 K for 4.5 ps, cooled it to 1400 K in 9 ps and then to 100 K, and relaxed it. r²SCAN at 500 eV (PAW, Γ point, dipole correction) then relaxed it for up to 12 steps, towards 0.12 eV/Å. Atoms tagged 0 stayed where the potentials put them, and those tagged 2 moved as one body. The undoped stacks' and crystalline oxides' values were calculated beforehand in the DFT code, with the same PAW files. A threshold shift is the vacuum step of a blank, which is the same stack with a layer of HfO₂, less this stack's.", "check_against_measurements": "This method missed its check: for six elements, differences between mean shifts were 0.32 V off, where 0.25 was allowed and predicting no change gives 0.44. That supports a large change's direction, and not its size. The other quantities are unchecked. No measured shift was compared for Ga. Measured with Y alone, in other stacks: −0.14 V for 0.1 nm of its oxide, and −0.22 V for 0.7 nm (Zheng et al., IEEE Transactions on Electron Devices, 2022).", "limits": "There is no silicon channel, gate metal or fixed charge, and the layer was put at the interface by hand. The potentials have no explicit long-range electrostatics. PET-MAD's energies favour large dipoles more than r²SCAN's do, so it probably exaggerates differences between layers. The slab's free faces can set its gap. The melt's height is fixed by an assumed volume for each oxide, which the added thickness mostly repeats.", "note": "This is one small glass. Its step scatters from glass to glass by 0.6 to 1.2 V, depending on the layer, so only the mean of many is a prediction. A state's shares are as the DFT code divides it among the atoms, and another division would give other shares.", "zero_of_the_shifts": "The blank only adds HfO₂ to HfO₂, which should shift nothing, yet its vacuum step lies 0.26 ± 0.05 V from that of the stack with no layer, for an unknown cause. So the zero of these shifts is unsure by about that much, and those from the blank were mostly more negative than the measured ones. This layer's mean shift is negative from the blank and positive from the stack with no layer, so the calculation doesn't show which way it moves a threshold.", "threshold_shift_of_all_cells_V": {"mean": -0.03, "standard_error": 0.063, "cells": 128, "mean_from_the_stack_with_no_layer": 0.234}, "r2SCAN": {"vacuum_step_hafnia_less_silica_eV": -1.466, "slab_gap_eV": 4.148, "highest_filled_state_shares": {"Si": 0.0, "O": 0.94, "Hf": 0.06, "Ga": 0.0, "Y": 0.0}, "lowest_empty_state_shares": {"Si": 0.03, "O": 0.61, "Hf": 0.11, "Ga": 0.22, "Y": 0.03}, "threshold_shift_V": -0.014, "largest_force_left_eV_per_angstrom": 0.087, "dopants": {"Ga": {"effective_coordination_number": 3.85, "oxygen_bond_angstrom": 1.843, "share_of_its_oxygens_on_Si": 0.47, "share_of_its_oxygens_on_Hf": 0.47}, "Y": {"effective_coordination_number": 4.69, "oxygen_bond_angstrom": 2.24, "share_of_its_oxygens_on_Si": 0.6, "share_of_its_oxygens_on_Hf": 0.4}}, "Si_O_Si_bridges": 40, "oxygens_on_one_Si": 16, "O_O_bonds": 0}, "structure_from_the_learned_potentials": {"cell_angstrom": [10.5, 10.5, 29.0], "elements": "Si O Si O O O O O O Si O O Si O O O Si O O O Si O O O Si O O O O O Si O Si Si Si Si Si Si O O O O O Si Si O O O Si O O Si O Si Si O O Si O Si O O O O Si O O O O O Si O O Hf O O O O O O O O Hf Hf O Hf O O Hf O O O O O O O O O Hf Hf Hf Hf Hf Hf Hf O Hf O O O O O Hf Hf Hf Hf O O O Hf O O O Hf O O O Hf O O O O O Hf Hf O O O O Hf O Hf O O Ga Ga O O Ga Ga Y O O Ga O O O O Ga O O Y O O", "tags": "00101001100001000111111100000101000011100011011011010110011001000110111021122122111211212121211222121211122111121121221122221122221212211212122111111111111111111111", "positions_angstrom": [[4.132, 8.754, 6.073], [2.688, 8.373, 5.371], [2.95, 6.724, 16.076], [7.721, 10.191, 6.434], [7.19, 8.32, 12.756], [3.812, 10.216, 6.68], [1.936, 1.716, 6.191], [4.013, 2.701, 10.403], [4.019, 8.694, 12.452], [5.612, 3.394, 6.784], [0.353, 2.418, 8.281], [10.269, 0.332, 6.787], [8.254, 7.881, 8.608], [9.626, 2.879, 10.459], [8.756, 3.938, 8.043], [3.432, 5.638, 8.491], [9.342, 2.672, 8.874], [1.522, 1.684, 10.705], [0.537, 5.873, 12.848], [6.503, 1.841, 10.321], [3.986, 7.279, 11.599], [5.958, 4.366, 10.859], [8.251, 0.226, 11.55], [1.315, 6.541, 10.141], [0.407, 1.832, 6.742], [3.043, 1.366, 8.46], [9.001, 9.326, 8.591], [4.945, 4.82, 6.361], [0.233, 7.231, 5.692], [5.634, 6.784, 17.916], [9.237, 6.753, 6.131], [3.651, 7.643, 10.06], [8.638, 3.799, 6.416], [2.546, 6.866, 9.116], [3.883, 5.871, 6.936], [1.753, 7.31, 6.218], [1.495, 5.692, 11.528], [6.917, 1.126, 11.72], [3.553, 0.062, 10.574], [9.83, 2.774, 5.915], [2.514, 5.866, 6.041], [5.71, 3.415, 8.389], [1.408, 4.184, 11.043], [4.449, 3.1, 16.69], [7.04, 8.724, 6.215], [6.117, 4.62, 13.628], [3.202, 0.673, 13.074], [8.46, 1.379, 8.396], [5.531, 3.087, 9.968], [0.317, 2.786, 12.911], [4.424, 7.41, 6.961], [8.057, 7.382, 11.715], [5.634, 8.903, 5.41], [6.302, 5.236, 12.167], [0.544, 2.826, 11.33], [9.16, 6.843, 7.754], [8.917, 5.226, 5.703], [2.979, 1.491, 10.048], [7.873, 7.497, 10.115], [3.354, 1.25, 6.892], [6.888, 8.104, 7.736], [9.509, 8.078, 12.11], [7.098, 3.296, 6.119], [4.581, 2.198, 6.38], [8.854, 0.055, 7.546], [9.582, 7.086, 15.031], [5.676, 0.132, 12.163], [1.863, 7.658, 7.838], [7.838, 5.822, 12.057], [5.393, 6.613, 12.032], [4.091, 10.327, 12.064], [8.114, 7.74, 5.468], [9.142, 1.504, 23.575], [6.31, 0.412, 16.504], [8.43, 5.041, 19.856], [6.333, 1.502, 23.625], [9.143, 5.006, 23.572], [5.669, 5.071, 19.756], [1.403, 3.253, 21.813], [3.898, 8.503, 23.576], [2.674, 8.406, 19.893], [2.978, 3.245, 17.503], [1.473, 8.308, 18.171], [10.437, 10.251, 23.202], [4.212, 6.875, 15.153], [6.784, 5.122, 18.189], [3.893, 1.509, 23.571], [0.27, 2.724, 16.386], [7.77, 1.504, 22.102], [8.234, 3.527, 17.87], [3.934, 6.752, 21.616], [2.916, 6.202, 12.135], [9.149, 8.505, 23.576], [4.098, 2.816, 15.134], [2.724, 5.237, 19.887], [3.89, 5.006, 23.576], [6.332, 5.002, 23.626], [3.928, 3.26, 21.616], [8.821, 8.516, 16.111], [5.187, 6.753, 23.202], [6.548, 8.461, 18.396], [2.522, 5.004, 22.1], [9.306, 3.09, 19.521], [9.348, 6.905, 19.516], [4.326, 6.551, 19.574], [6.653, 3.254, 21.812], [10.44, 6.753, 23.197], [5.024, 10.398, 15.067], [0.937, 9.096, 13.738], [8.088, 1.502, 20.001], [2.354, 10.132, 18.05], [9.179, 3.252, 21.618], [1.844, 4.89, 18.157], [1.661, 1.598, 17.933], [7.77, 5.004, 22.102], [3.821, 10.1, 19.494], [9.182, 10.252, 21.618], [1.084, 5.004, 23.623], [10.357, 1.202, 18.79], [9.116, 10.301, 19.456], [1.083, 1.502, 23.629], [6.339, 8.505, 23.627], [6.656, 10.252, 21.81], [5.183, 3.254, 23.2], [8.724, 9.862, 14.68], [7.975, 10.056, 17.78], [6.658, 6.755, 21.815], [5.19, 10.252, 23.2], [1.406, 10.254, 21.814], [3.933, 10.25, 21.619], [7.952, 8.489, 19.966], [9.183, 6.755, 21.616], [8.784, 4.016, 14.909], [2.526, 8.504, 22.102], [2.519, 1.504, 22.102], [2.728, 1.34, 19.778], [5.206, 8.385, 19.911], [1.409, 6.755, 21.808], [0.672, 3.53, 18.964], [10.433, 3.252, 23.202], [6.723, 8.675, 16.152], [7.775, 8.504, 22.103], [1.09, 8.502, 23.625], [10.436, 8.702, 19.464], [7.207, 3.288, 14.239], [3.586, 1.11, 14.763], [5.272, 9.995, 18.062], [7.157, 2.191, 12.858], [8.947, 2.801, 16.327], [8.636, 9.657, 12.91], [5.533, 8.313, 14.307], [0.05, 9.297, 16.847], [8.181, 6.98, 17.85], [0.08, 7.526, 13.567], [0.45, 6.409, 18.385], [5.106, 1.772, 17.31], [7.415, 1.941, 15.683], [1.958, 5.416, 15.958], [1.265, 9.678, 15.395], [5.475, 4.314, 16.922], [2.114, 8.128, 16.122], [0.421, 4.146, 14.534], [3.077, 6.692, 17.786], [2.083, 0.769, 15.817]]}, "structure_after_r2SCAN": {"cell_angstrom": [10.5, 10.5, 29.0], "elements": "Si O Si O O O O O O Si O O Si O O O Si O O O Si O O O Si O O O O O Si O Si Si Si Si Si Si O O O O O Si Si O O O Si O O Si O Si Si O O Si O Si O O O O Si O O O O O Si O O Hf O O O O O O O O Hf Hf O Hf O O Hf O O O O O O O O O Hf Hf Hf Hf Hf Hf Hf O Hf O O O O O Hf Hf Hf Hf O O O Hf O O O Hf O O O Hf O O O O O Hf Hf O O O O Hf O Hf O O Ga Ga O O Ga Ga Y O O Ga O O O O Ga O O Y O O", "tags": "00101001100001000111111100000101000011100011011011010110011001000110111021122122111211212121211222121211122111121121221122221122221212211212122111111111111111111111", "positions_angstrom": [[4.132, 8.754, 6.073], [2.688, 8.373, 5.371], [2.979, 6.583, 15.982], [7.721, 10.191, 6.434], [7.229, 8.261, 12.716], [3.812, 10.216, 6.68], [1.936, 1.716, 6.191], [4.034, 2.646, 10.42], [4.055, 8.627, 12.418], [5.612, 3.394, 6.784], [0.353, 2.418, 8.281], [10.269, 0.332, 6.787], [8.254, 7.881, 8.608], [9.634, 2.854, 10.458], [8.756, 3.938, 8.043], [3.432, 5.638, 8.491], [9.342, 2.672, 8.874], [1.533, 1.612, 10.686], [0.581, 5.792, 12.802], [6.513, 1.786, 10.27], [4.02, 7.216, 11.566], [5.98, 4.31, 10.847], [8.273, 0.155, 11.472], [1.32, 6.513, 10.13], [0.407, 1.832, 6.742], [3.043, 1.366, 8.46], [9.001, 9.326, 8.591], [4.945, 4.82, 6.361], [0.233, 7.231, 5.692], [5.69, 6.646, 17.815], [9.237, 6.753, 6.131], [3.67, 7.624, 10.045], [8.638, 3.799, 6.416], [2.546, 6.866, 9.116], [3.883, 5.871, 6.936], [1.753, 7.31, 6.218], [1.528, 5.623, 11.482], [6.946, 1.062, 11.656], [3.589, 0.002, 10.526], [9.83, 2.774, 5.915], [2.514, 5.866, 6.041], [5.71, 3.415, 8.389], [1.438, 4.122, 10.98], [4.496, 2.968, 16.592], [7.04, 8.724, 6.215], [6.172, 4.56, 13.61], [3.224, 0.599, 13.008], [8.46, 1.379, 8.396], [5.541, 3.041, 9.954], [0.355, 2.726, 12.873], [4.424, 7.41, 6.961], [8.088, 7.316, 11.683], [5.634, 8.903, 5.41], [6.339, 5.171, 12.148], [0.568, 2.77, 11.294], [9.16, 6.843, 7.754], [8.917, 5.226, 5.703], [2.999, 1.441, 10.045], [7.865, 7.458, 10.097], [3.354, 1.25, 6.892], [6.888, 8.104, 7.736], [9.545, 8.005, 12.055], [7.098, 3.296, 6.119], [4.581, 2.198, 6.38], [8.854, 0.055, 7.546], [9.621, 6.977, 14.953], [5.71, 0.072, 12.112], [1.863, 7.658, 7.838], [7.872, 5.758, 12.023], [5.425, 6.552, 12.02], [4.129, 10.255, 12.013], [8.114, 7.74, 5.468], [9.208, 1.355, 23.465], [6.351, 0.279, 16.412], [8.465, 4.9, 19.749], [6.399, 1.352, 23.515], [9.209, 4.857, 23.463], [5.717, 4.928, 19.644], [1.469, 3.104, 21.704], [3.964, 8.353, 23.466], [2.734, 8.255, 19.787], [3.028, 3.108, 17.4], [1.52, 8.169, 18.082], [10.503, 10.102, 23.092], [4.235, 6.737, 15.051], [6.836, 4.982, 18.089], [3.959, 1.36, 23.461], [0.32, 2.602, 16.31], [7.837, 1.354, 21.992], [8.281, 3.382, 17.769], [4.0, 6.603, 21.506], [2.96, 6.116, 12.074], [9.215, 8.356, 23.466], [4.156, 2.702, 15.033], [2.79, 5.09, 19.781], [3.956, 4.857, 23.467], [6.398, 4.853, 23.516], [3.994, 3.111, 21.506], [8.865, 8.412, 16.022], [5.253, 6.604, 23.092], [6.598, 8.323, 18.302], [2.588, 4.855, 21.99], [9.355, 2.943, 19.415], [9.399, 6.763, 19.404], [4.38, 6.412, 19.465], [6.719, 3.104, 21.703], [10.506, 6.604, 23.088], [5.05, 10.266, 14.989], [0.997, 9.001, 13.664], [8.143, 1.351, 19.893], [2.422, 9.98, 17.951], [9.245, 3.103, 21.509], [1.888, 4.743, 18.07], [1.717, 1.456, 17.831], [7.836, 4.854, 21.992], [3.875, 9.961, 19.389], [9.248, 10.102, 21.508], [1.15, 4.855, 23.513], [10.412, 1.066, 18.691], [9.174, 10.163, 19.345], [1.149, 1.353, 23.519], [6.406, 8.356, 23.518], [6.723, 10.103, 21.7], [5.249, 3.104, 23.09], [8.789, 9.774, 14.607], [8.022, 9.93, 17.678], [6.724, 6.605, 21.705], [5.256, 10.102, 23.09], [1.472, 10.104, 21.704], [3.999, 10.101, 21.509], [8.007, 8.353, 19.861], [9.249, 6.606, 21.506], [8.813, 3.911, 14.861], [2.592, 8.355, 21.992], [2.585, 1.355, 21.993], [2.782, 1.195, 19.677], [5.263, 8.245, 19.814], [1.475, 6.606, 21.698], [0.717, 3.399, 18.878], [10.499, 3.103, 23.092], [6.768, 8.547, 16.059], [7.841, 8.354, 21.993], [1.156, 8.353, 23.515], [10.485, 8.557, 19.361], [7.23, 3.192, 14.196], [3.632, 0.998, 14.696], [5.335, 9.865, 17.975], [7.21, 2.129, 12.788], [8.995, 2.649, 16.231], [8.675, 9.598, 12.836], [5.564, 8.182, 14.243], [0.097, 9.185, 16.772], [8.25, 6.863, 17.738], [0.121, 7.444, 13.502], [0.51, 6.266, 18.311], [5.136, 1.63, 17.208], [7.446, 1.81, 15.596], [1.991, 5.273, 15.878], [1.309, 9.562, 15.328], [5.527, 4.175, 16.824], [2.126, 7.974, 16.019], [0.444, 4.069, 14.488], [3.129, 6.555, 17.682], [2.137, 0.646, 15.758]]}, "run_times": ["melt and quench of 2 cells with the learned potential PET-MAD, 64 runs (164 atoms): 2,656 to 9,174 s each on 4 vCPUs (AMD EPYC, Intel Xeon).", "r²SCAN relaxation, 128 runs (164 atoms): 116 to 869 s each on 16 vCPUs (AMD EPYC, Intel Xeon).", "HSE06 single point, 4 runs (164 atoms): 796 to 1,583 s each on 16 vCPUs (Intel Xeon)."]}